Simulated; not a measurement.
{"formula": "LuCu2O4", "space_group": "C2/c", "property": "electronic permittivity and Born charges", "method": {"name": "HSE06 perturbation theory, with the ions held, on the structure from r²SCAN, in its magnetic order", "program": "dft", "known_error": "In our tests of HSE06 on 15 magnetic insulators, beside four in which it gave no value or didn't finish, the electronic permittivity was typically 6% from the measured one, and no crystal's mean error was much over 10%, except in two compounds of Eu, whose values were 20 and 51% too high."}, "notes": ["The indices and the reflectance, at normal incidence, hold well below the gap and above the vibrations, and the polarisability is by Clausius and Mossotti's relation. A single permittivity is a mean over directions, and the single index and the reflectance follow from the mean electronic permittivity. The principal indices are listed lowest first, and the birefringence is their spread.", "Tensors have x along a and y in the plane of a and b, and a Born tensor is that of the atom at its site's listed position, with a row for each direction of the field. An element's sites are numbered in the structure's order.", "The structure's stability wasn't tested in HSE06.", "The remaining notes are on the crystal's structure and ground state.", "r²SCAN can choose the wrong magnetic order, or give one to a crystal that really has none."], "caution": "Some of these results are doubtful; see the notes after them.", "values": {"electronic_permittivity": 5.96, "refractive_index": 2.44, "principal_refractive_indices": [2.116, 2.519, 2.659], "birefringence": 0.543, "reflectance_below_the_gap": 0.176, "electronic_polarisability_Å3_per_formula_unit": 10.9, "electronic_permittivity_tensor": [[5.83, 0, -0.83], [0, 7.07, 0], [-0.83, 0, 4.99]], "born_charges_e": [{"site": "Lu", "mean": 4.0, "tensor": [[4.26, 0, -0.42], [0, 3.84, 0], [-0.19, 0, 3.9]]}, {"site": "Cu1", "mean": 1.91, "tensor": [[1.4, 0.52, 0.49], [0.07, 2.33, -0.42], [0.49, -0.19, 2.01]]}, {"site": "Cu2", "mean": 1.84, "tensor": [[2.32, -0.2, -0.69], [-0.04, 1.89, -0.2], [-0.91, 0.23, 1.32]]}, {"site": "O1", "mean": -1.96, "tensor": [[-2.14, -0.44, 0.49], [-0.18, -1.72, 0.34], [0.28, 0.28, -2.02]]}, {"site": "O2", "mean": -1.91, "tensor": [[-1.84, 0.47, -0.18], [0.39, -2.3, -0.03], [0.02, -0.4, -1.59]]}]}, "structure": {"cell": {"a": 7.741, "b": 9.492, "c": 5.531, "beta": 133.64}, "sites": [["Lu", "4e", 0, 0.3752, 0.25], ["Cu", "4a", 0, 0, 0], ["Cu", "4c", 0.25, 0.25, 0], ["O", "8f", 0.1563, 0.1794, 0.2028], ["O", "8f", 0.2055, 0.4258, 0.0965]], "relaxed_in": "r²SCAN", "starting_structure": "a guess, made by putting other elements into another crystal's structure, and relaxing or resizing it with learned potentials"}, "ground_state": {"method": "r²SCAN", "program": "dft", "energy_above_hull_meV_per_atom": 0, "magnetic_order": "antiferromagnetic"}, "notes_on_the_results": {"notes": ["Where the gap without exact exchange is narrow or closed, as it is here, HSE06's electronic permittivity can be far off.", "The remaining notes are on the crystal's structure and ground state.", "Without a U, the gap in r²SCAN of a compound with moments on an open d shell can be several times too narrow."]}, "run_times": {"this_property": ["HSE06 single point (14 atoms, 60 k-points, spin-polarised): 46 s on 16 vCPUs (AMD EPYC).", "HSE06 DFPT permittivity and Born charges with their ground state, 2 runs (14 atoms, spin-polarised): 23 min (60 k-points) and 2.0 h (224 k-points) on 32 vCPUs (AMD EPYC).", "PBEsol+U single point, 4 runs (14 atoms, spin-polarised): from 10 s (32 k-points, light settings) to 21 s (4×4×4 k-mesh) on 4 vCPUs (AMD EPYC), summing to 59 s.", "PBEsol+U single point (14 atoms, 245 k-points, spin-polarised): 17 s on 16 vCPUs (AMD EPYC).", "PBEsol+U search for the lowest filling of the orbitals, 2 runs (14 atoms, 16 k-points, spin-polarised, light settings): 11 s each on 4 vCPUs (AMD EPYC).", "PBEsol+U single point with band energies, 3 runs (14 atoms, 245 k-points, spin-polarised): from 18 s (bands at 39 k-points) to 32 s (bands at 448 k-points) on 16 vCPUs (AMD EPYC), summing to 68 s.", "Together these used 77 vCPU-hours."]}}